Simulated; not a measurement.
{"formula": "RuSiP3O11", "space_group": "R-3c", "property": "lattice thermal conductivity", "of": {"temperature_K": 600}, "method": {"name": "the phonons' Boltzmann equation with three-phonon, four-phonon and isotope scattering but none by spins, and wave-like tunnelling between branches, on forces from r²SCAN", "program": "The DFT code, phono3py 4.13 and FourPhonon 1.3, with our own scripts for the force constants", "known_error": "In our test of r²SCAN near 300 K on 44 crystals that are bonded in three dimensions, it lay typically 13% above single crystals' measured values and 50% above polycrystals', and one in ten was off by a factor of 2. None of those was a metal or a magnet, or held hydrogen."}, "notes": ["The crystal is taken as perfectly ordered, and any mixing of its elements on one kind of site, as in a solid solution, would usually lower the conductivity, and greatly if their masses differ widely.", "The conductivity is a mean over directions, for the perfect lattice as it is at 0 K, whether or not that survives to this temperature.", "The force constants were fitted to the forces in 24 randomly displaced supercells, with Born charges found by perturbation theory with PBEsol+U, on the crystal as relaxed in that, with a U of 3.5 eV on Ru.", "The forces are those of the antiferromagnetic state that was calculated, at 0 K. Heat that the spins carry is left out, and so is their scattering of phonons. That scattering would lower the lattice's part, above all where the spins are disordered. In our test at 300 K, MnF₂, MnO and MnTe, and NiO and Fe₂O₃ with a U, came out at 0.7 to 1.4 times their measured conductivities, but Cr₂O₃ at 3.4 times.", "The strongest bonds set the cubic forces' share, which says little of a loosely held atom.", "The carriers' medians are weighted by the heat that each mode carries, and that of the free path needn't be the product of the other two. These medians follow whichever modes still carry the heat, so more scattering can raise them.", "Branches are counted from the lowest at each wavevector.", "The phonons' mesh has 75 wavevectors, and a listed mode's share of the heat is that of all its equivalent wavevectors together. The modes nearest Γ also stand for the longer waves that the mesh misses, so their shares, and those of the lowest frequencies, depend on the mesh. The four-phonon rates are sampled at random, so the lifetime and share of a mode that is scattered mostly that way can be far off.", "Tunnelling between branches is in the conductivity, and is left out of the shares of the heat and of the medians.", "The grains' walls are taken to scatter every phonon. The values by axis within one grain have the bulk crystal's tunnelling.", "An element's sites are numbered in the order in which the structure lists them.", "The heat capacity and the diffusivity too are the vibrations' alone.", "Wavevectors q are in the reciprocal axes of the conventional cell.", "The remaining notes are on the crystal's structure and ground state.", "r²SCAN can choose the wrong magnetic order, or give one to a crystal that really has none."], "caution": "The crystal's structure or ground state is in some doubt; see the notes after the results.", "values": {"conductivity_W_per_m_K": 2.8, "conductivity_by_axis_W_per_m_K": {"a": 2.7, "b": 2.7, "c": 2.9}, "isotopically_pure_conductivity_W_per_m_K": 2.8, "conductivity_in_100_nm_grains_W_per_m_K": 2.3, "conductivity_by_axis_within_one_100_nm_grain_W_per_m_K": {"a": 2.2, "b": 2.2, "c": 2.5}, "frequency_below_which_heat_is_carried_in_100_nm_grains_cm-1": {"50%": 61, "90%": 313}, "percent_of_heat_by_the_lowest_three_branches_in_100_nm_grains": 51, "lattice_thermal_diffusivity_mm2_per_s": 0.98, "isochoric_heat_capacity_MJ_per_m3_K": 2.86, "heat_carriers": {"median_free_path_nm": 23, "median_speed_km_per_s": 3.4, "median_lifetime_ps": 7.4, "percent_of_heat_capacity_that_carries_half_the_heat": 0.4}, "frequency_below_which_heat_is_carried_cm-1": {"50%": 57, "90%": 213}, "percent_of_heat_by_frequency_cm-1": {"0 to 50": 38, "50 to 100": 39, "100 to 150": 7, "150 to 200": 5, "200 to 250": 1, "250 to 300": 1, "300 to 350": 1, "350 to 400": 1, "400 to 450": 1, "450 to 500": 1, "over 500": 4}, "percent_of_heat_by_branch": {"1": 18, "2": 28, "3": 12, "4": 5, "5": 10, "6": 1, "7 to 192": 25}, "modes_that_carry_the_most_heat": [{"branch": 2, "at": "q = (1/5, 0, 0)", "equivalent_wavevectors": 6, "frequency_cm-1": 32, "speed_km_per_s": 3.5, "lifetime_ps": 22, "percent_of_heat": 10.7}, {"branch": 3, "at": "q = (1/5, 0, 0)", "equivalent_wavevectors": 6, "frequency_cm-1": 50, "speed_km_per_s": 5.0, "lifetime_ps": 8.9, "percent_of_heat": 8.9}, {"branch": 1, "at": "q = (1/5, 0, 0)", "equivalent_wavevectors": 6, "frequency_cm-1": 30, "speed_km_per_s": 3.4, "lifetime_ps": 14, "percent_of_heat": 6.5}, {"branch": 5, "at": "q = (0, 0, 1)", "equivalent_wavevectors": 2, "frequency_cm-1": 59, "speed_km_per_s": 6.5, "lifetime_ps": 10, "percent_of_heat": 6.2}, {"branch": 2, "at": "q = (0, 1/5, 1)", "equivalent_wavevectors": 6, "frequency_cm-1": 46, "speed_km_per_s": 3.5, "lifetime_ps": 13, "percent_of_heat": 5.8}, {"branch": 1, "at": "q = (1/5, 0, 1)", "equivalent_wavevectors": 6, "frequency_cm-1": 43, "speed_km_per_s": 3.5, "lifetime_ps": 11, "percent_of_heat": 4.7}, {"branch": 1, "at": "q = (0, 1/5, 1)", "equivalent_wavevectors": 6, "frequency_cm-1": 38, "speed_km_per_s": 3.4, "lifetime_ps": 7.8, "percent_of_heat": 3.2}, {"branch": 2, "at": "q = (1/5, 0, 1)", "equivalent_wavevectors": 6, "frequency_cm-1": 44, "speed_km_per_s": 3.1, "lifetime_ps": 8.9, "percent_of_heat": 3.1}], "heat_capacity_weighted_anharmonic_linewidth_percent_of_frequency": 3.1, "cubic_forces_at_classical_thermal_displacements_percent_of_harmonic": 18, "four_phonon_percent_of_heat_carrying_phonons_scattering": 20, "tunnelling_percent_of_conductivity": 31}, "structure": {"cell": {"a": 8.275, "c": 39.4}, "sites": [["Ru", "12c", 0, 0, 0.1588], ["Si", "12c", 0, 0, 0.04], ["P", "36f", 0.0012, 0.2956, 0.2865], ["O", "6b", 0, 0, 0], ["O", "18e", 0.2104, 0, 0.25], ["O", "36f", 0.0484, 0.2048, 0.5532], ["O", "36f", 0.0884, 0.2241, 0.8727], ["O", "36f", 0.096, 0.2315, 0.1891]], "relaxed_in": "r²SCAN", "starting_structure": "a calculated one from the Materials Project"}, "ground_state": {"method": "r²SCAN", "program": "dft", "energy_above_hull_meV_per_atom": 19, "magnetic_order": "antiferromagnetic", "kind_of_order_is_decided_in_this_method": false}, "notes_on_the_results": {"notes": ["The conductivity would be 21% higher without four-phonon scattering, and unchanged in the relaxation-time approximation.", "Our own correction for the longest sound waves, which phono3py's mesh samples poorly, gives 15% of the conductivity.", "Tunnelling isn't calculated again for the mean values without four-phonon scattering, with one isotope of each element and in grains, but is held at 0.87 W/(m K).", "By the fitted force constants, the lowest optical mode at Γ is 53 cm⁻¹, moving the atoms mostly perpendicular to c, with 51% of its kinetic energy on O (16% on O4 and 16% on O5), 30% on Ru and 17% on P; and the lowest mode of the waves that double the cell, at q = (0, 0, 3/2), is 35 cm⁻¹, moving the atoms mostly perpendicular to c, with 47% of its kinetic energy on O (17% on O5 and 14% on O4), 26% on Ru and 21% on P. Under 40 cm⁻¹ the fit can be off by tens of cm⁻¹, and can hide a weak instability.", "A separate calculation of its harmonic spectrum, by frozen waves, found no imaginary mode at its own wavevectors.", "The remaining notes are on the crystal's structure and ground state.", "The magnetic order is undecided, since the lowest states are too close to rank with confidence.", "Without a U, the gap in r²SCAN of a compound with moments on an open d shell can be several times too narrow.", "The ground state leaves out spin–orbit coupling, which is strong on Ru, and can change or remove the moments, and with them the order and any gap."]}, "run_times": {"this_property": ["Drawing of randomly displaced supercells: 7 s on 4 vCPUs (AMD EPYC).", "r²SCAN single point, 28 runs (spin-polarised): from 2.3 min (192 atoms, 4 k-points) to 16 min (320 atoms, 6 k-points) on 16 vCPUs (AMD EPYC), summing to 3.2 h.", "PBEsol+U single point, 3 runs (64 atoms, spin-polarised): from 15 s (16 k-points) to 38 s (64 k-points) on 16 vCPUs (AMD EPYC), summing to 70 s.", "PBEsol+U search for the lowest filling of the orbitals (64 atoms, 4 k-points, spin-polarised, light settings): 1.7 min on 16 vCPUs (AMD EPYC).", "PBEsol+U relaxation (64 atoms, 16 k-points, spin-polarised, 6 steps): 25 s on 16 vCPUs (AMD EPYC).", "PBEsol+U single point with band energies, 2 runs (64 atoms, 64 k-points, spin-polarised): 60 s (bands at 26 k-points) and 70 s (bands at 33 k-points) on 16 vCPUs (AMD EPYC).", "PBEsol+U DFPT permittivity and Born charges with their ground state (64 atoms, 25 k-points, 36-point k-mesh for the field's response in a reduced basis, spin-polarised): 13 min on 32 vCPUs (AMD EPYC).", "phono3py and FourPhonon, phonon Boltzmann transport with three-phonon scattering and randomly sampled four-phonon processes, after a fit of force constants to given forces (64 atoms, 75 three-phonon q-points): 7.9 min on 16 vCPUs (AMD EPYC).", "Together these used 62 vCPU-hours."]}}